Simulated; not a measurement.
{"formula": "YAu7Al5", "space_group": "Imm2", "property": "optical response and colour of a metal", "method": {"name": "r²SCAN", "program": "dft", "known_error": "In our tests on 21 metals, its reflectance near 633 nm missed the measured one by 4 percentage points in the median, but by 19 to 28 in copper, TiN and AuAl₂, and in an earlier test by 38 in VN."}, "notes": ["The spectrum is that of independent particles, without local fields or spin–orbit coupling. The free electrons' damping isn't calculated, but taken as 0.1 eV. The transitions between bands are smeared by 0.1 eV, and their lifetimes, which would smooth peaks and dips, are left out.", "A reflectance is a flat surface's at normal incidence, and the colour is that of its mirror reflection in daylight. They and ε are means over polarisations. The film is free-standing and has that mean ε, and the sunlight is AM1.5G. The sphere is far smaller than the wavelength, and a value for a range is a mean over photon energy.", "r²SCAN puts the filled d bands of Au too high, so any transitions from them begin too low, in a true metal by some tenths of an eV.", "The lowest plasmon is taken as the first energy at which ε₁ rises through zero with an ε₂ under 2, or under 5 if that zero is sharp. The strongest peak of energy loss can lie far higher. Over 8 eV ε₁ often grazes zero, so the plasmon can be many eV wide, and another zero could have counted. Its energy hasn't been tested against measurement."], "structure": {"cell": {"a": 5.483, "b": 9.242, "c": 8.956}, "sites": [["Y", "2a", 0, 0, 0], ["Au", "2a", 0, 0, 0.3184], ["Au", "2a", 0, 0, 0.6715], ["Au", "2b", 0, 0.5, 0.2709], ["Au", "4d", 0, 0.3091, 0.5206], ["Au", "4d", 0, 0.3325, 0.9901], ["Al", "2b", 0, 0.5, 0.7447], ["Al", "8e", 0.2452, 0.2567, 0.2563]], "relaxed_in": "r²SCAN", "starting_structure": "a calculated one from the Alexandria database"}, "values": {"unscreened_plasma_energy_of_free_electrons_eV": 3.74, "least_unscreened_plasma_energy_over_polarisations_eV": 3.32, "polarisation_of_plasmon_and_onset": "along a", "lowest_plasmon_eV": 13.62, "interband_onset_eV": null, "reflectance_percent": {"450 nm": 61, "550 nm": 67, "633 nm": 68, "650 nm": 69}, "permittivity_at_633_nm": {"ε1": -14, "ε2": 23}, "interband_ε2": {"0.5 eV": 130, "0.75 eV": 70, "1 eV": 58, "1.25 eV": 46, "1.5 eV": 36, "2 eV": 22, "3 eV": 12, "5 eV": 5.9}, "plasmonic_quality_−ε1/ε2_at_633_nm": 0.6, "colour_CIELAB": {"L*": 85, "a*": -1, "b*": 4, "C*": 4}, "sunlight_absorbed_by_an_opaque_piece_percent": 31, "daylight_through_a_10_nm_film_percent": 21, "width_of_hyperbolic_range_eV": 0.0, "absorption_of_a_small_sphere_in_water_um2_per_um3": {"400 to 700 nm": 15, "700 to 1350 nm": 3.4}, "mean_interband_ε2_from_800_to_2500_nm": 62}, "ground_state": {"method": "r²SCAN", "program": "dft", "energy_above_hull_meV_per_atom": 40, "magnetic_order": "none"}, "notes_on_the_results": {"notes": ["The free electrons' plasma energy is 3.74 eV (4.3 along a, 3.5 along b and 3.3 along c). The plasmon is given for light polarised along a, where the crystal conducts best. That polarisation's ε₁ first rises through zero at 6.91 eV, but with an ε₂ of 3.1 that is too damped to count as a plasmon. With such a loss a zero counts only if its width is under a fifth of its energy, and this one's width is 4.42 eV. The lowest zero that is sharp, or has little loss, is the plasmon at 13.62 eV.", "For light polarised along a, the ε₂ of the transitions between bands is already over 1 at 0.3 eV, the lowest energy that is looked at, so no onset is given. A clear window, in which it stays under 1 just above the plasmon, is looked for only where the plasmon lies under 5 eV.", "At 633 nm, by axis, ε is −21 + 23i along a, −17 + 28i along b and −4.8 + 19i along c. Depending on the polarisation, it reflects 75% along a, 71% along b and 58% along c, a contrast of 17 points.", "The absorption of a small sphere of it in water has no strong, clear peak between 0.5 and 5 eV, but rises to 90 μm² per μm³ by 5 eV. The sphere's plasmon needs ε₁ near −3.5 and a small ε₂.", "From 6.91 eV to 8 eV, the highest that is looked at, ε₁ is negative for one polarisation and positive for another, and that is the widest of several such stretches. But to count as hyperbolic it has to be larger in size than ε₂ in both, and no such range is 0.05 eV wide. Within that stretch it comes nearest at 7.99 eV, where ε is 0.14 + 3.4i along a, −0.34 + 3.8i along b and −0.83 + 4.2i along c."]}, "run_times": {"this_property": ["r²SCAN single point with independent-particle optics (13 atoms, 256 k-points, 128-point k-mesh for the optics, 155 bands, k·p interpolation between the k-points): 3.1 min on 4 vCPUs (Intel Xeon)."]}}